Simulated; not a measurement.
{"material": "amorphous SiO₂/largely crystalline HfO₂ with an oxide layer of 50% Dy and 50% Hg", "family": "dipole layers between amorphous silica and largely crystalline hafnia", "design": {"dopant": "Hg", "codopant": "Dy", "share": 50}, "added_cations_1e14_per_cm2": {"Dy": 3.63, "Hg": 3.63}, "method": "Learned potentials made this structure. NEP89 quenched the two films, and PET-MAD relaxed them, and then, with every mass set to 25 u, melted the middle of the stack at 5000 K, held it at 3200 K for 4.5 ps, cooled it to 1400 K in 9 ps and then to 100 K, and relaxed it. r²SCAN in our DFT code at 500 eV (PAW, Γ point, dipole correction) then relaxed it for up to 12 steps, towards 0.12 eV/Å. Atoms tagged 0 stayed where the potentials put them, and those tagged 2 moved as one body. The undoped stacks' and crystalline oxides' values were calculated beforehand in our DFT code, with the same PAW files. A threshold shift is the vacuum step of a blank, which is the same stack with a layer of HfO₂, less this stack's. The learned potential is poor for open 4f shells, so it melted Y in place of Dy, and only the DFT relaxation tells the two apart. There Dy is trivalent, with its 4f electrons held in the core, so their levels are left out of the gap.", "check_against_measurements": "This method missed its check: for six elements, differences between mean shifts were 0.32 V off, where 0.25 was allowed and predicting no change gives 0.44. That supports a large change's direction, and not its size. The other quantities are unchecked. Measured with Dy alone, in other stacks: about −0.25 V from a 1 nm cap, of which an unknown share reached the interface (Van Elshocht et al., Journal of Vacuum Science and Technology B 27, 209, 2009). No measured shift was compared for Hg.", "limits": "There is no silicon channel, gate metal or fixed charge, and the layer was put at the interface by hand. The potentials have no explicit long-range electrostatics. PET-MAD's energies favour large dipoles more than r²SCAN's do, so it probably exaggerates differences between layers. The slab's free faces can set its gap. The melt's height is fixed by an assumed volume for each oxide, which the added thickness mostly repeats.", "note": "This is one small glass. Its step scatters from glass to glass by 0.6 to 1.2 V, depending on the layer, so only the mean of many is a prediction. A state's shares are as our DFT code divides it among the atoms, and another division would give other shares.", "caution": "Some of these results are doubtful; see the notes after them.", "zero_of_the_shifts": "The blank only adds HfO₂ to HfO₂, which should shift nothing, yet its vacuum step lies 0.26 ± 0.05 V from that of the stack with no layer, for an unknown cause. So the zero of these shifts is unsure by about that much, and those from the blank were mostly more negative than the measured ones.", "r2SCAN": {"vacuum_step_hafnia_less_silica_eV": -0.079, "slab_gap_eV": 1.694, "highest_filled_state_shares": {"O": 0.95, "Si": 0.0, "Hf": 0.05, "Hg": 0.0, "Dy": 0.0}, "lowest_empty_state_shares": {"O": 0.5, "Si": 0.02, "Hf": 0.01, "Hg": 0.46, "Dy": 0.01}, "threshold_shift_V": -1.598, "largest_force_left_eV_per_angstrom": 0.101, "dopants": {"Dy": {"effective_coordination_number": 5.35, "oxygen_bond_angstrom": 2.286, "share_of_its_oxygens_on_Si": 0.45, "share_of_its_oxygens_on_Hf": 0.55}, "Hg": {"effective_coordination_number": 2.74, "oxygen_bond_angstrom": 2.13, "share_of_its_oxygens_on_Si": 0.45, "share_of_its_oxygens_on_Hf": 0.36}}, "Si_O_Si_bridges": 43, "oxygens_on_one_Si": 10, "O_O_bonds": 0}, "structure_from_the_learned_potentials": {"cell_angstrom": [10.5, 10.5, 29.0], "elements": "O O O O Si O O Si Si Si O O Si O O O O Si Si O O O O O Si Si O Si O O O O O Si Si Si O Si Si Si Si O O O O O O Si O O O O O O O O O O Si Si Si O O Si O O Si O O O Si O O O Hf O O Hf O O O Hf O O Hf O Hf Hf O O O O Hf Hf Hf O O O Hf Hf O O O O O O O Hf Hf Hf Hf O O Hf Hf O O O O Hf O O Hf Hf O Hf O Hf O O O Hf O O O O O O Hf O O O O O Hg O O O O Dy Dy O O O O O Hg Hg O Dy Dy Hg", "tags": "010010111110011101101110100110101000000001110010011010100001000001101110212112121222212221121112211222222211111112221111121121121212121222221211111111111111111111", "positions_angstrom": [[6.782, 2.084, 7.532], [1.157, 10.188, 11.957], [2.41, 1.189, 8.33], [6.141, 0.869, 5.292], [1.977, 4.979, 12.148], [6.708, 7.78, 6.561], [3.114, 6.208, 12.265], [10.437, 2.194, 10.953], [10.317, 5.052, 9.851], [6.538, 8.533, 12.049], [10.377, 2.204, 12.553], [4.824, 8.987, 5.413], [7.979, 6.825, 6.979], [3.088, 0.056, 13.845], [2.992, 3.674, 12.265], [1.223, 5.098, 10.69], [10.348, 5.186, 8.214], [2.858, 1.973, 9.702], [8.672, 7.649, 9.92], [9.706, 1.882, 7.935], [1.427, 2.293, 10.363], [5.192, 7.574, 12.165], [9.253, 6.176, 10.41], [5.014, 4.557, 7.729], [5.231, 0.901, 11.185], [10.426, 5.354, 6.599], [1.465, 5.712, 6.147], [3.73, 6.855, 16.09], [1.772, 9.124, 9.611], [2.702, 5.34, 8.425], [9.664, 3.638, 10.457], [10.083, 3.88, 6.042], [2.586, 7.825, 15.422], [9.359, 0.531, 8.769], [7.016, 2.098, 5.919], [4.957, 0.007, 6.021], [5.346, 5.989, 5.471], [6.513, 0.741, 8.389], [1.21, 9.049, 8.053], [5.143, 7.518, 6.081], [9.977, 2.309, 6.388], [7.268, 8.006, 10.671], [1.004, 7.651, 11.784], [0.935, 5.027, 13.359], [9.336, 6.486, 6.103], [7.905, 10.429, 8.408], [3.715, 0.903, 10.596], [2.366, 6.455, 7.298], [0.948, 1.643, 6.053], [5.816, 10.027, 11.881], [6.173, 1.172, 9.898], [7.331, 5.355, 7.168], [9.681, 8.781, 10.473], [8.602, 1.874, 5.579], [3.758, 3.36, 9.6], [1.222, 7.476, 7.843], [6.362, 3.542, 5.519], [3.753, 7.246, 6.944], [2.174, 0.802, 6.733], [4.66, 6.128, 11.721], [5.979, 4.816, 6.449], [10.334, 9.829, 8.328], [5.356, 10.391, 7.618], [4.13, 4.898, 9.046], [1.809, 9.721, 6.705], [5.288, 2.143, 12.243], [4.534, 3.482, 12.804], [3.577, 0.885, 5.913], [9.549, 1.004, 10.3], [4.723, 5.939, 10.099], [0.762, 9.034, 10.926], [8.545, 7.534, 8.299], [7.586, 5.599, 21.881], [3.865, 4.117, 18.021], [2.334, 6.718, 22.178], [2.348, 6.812, 20.027], [2.195, 4.146, 19.87], [9.336, 1.467, 22.179], [2.479, 9.252, 19.402], [7.583, 8.125, 21.689], [10.095, 6.643, 15.307], [4.084, 4.135, 23.278], [4.076, 2.878, 21.695], [5.834, 8.091, 23.641], [2.333, 1.47, 22.179], [5.578, 2.304, 16.478], [5.836, 6.717, 22.173], [4.083, 9.384, 23.276], [2.336, 5.284, 23.708], [1.953, 2.723, 15.405], [7.523, 6.673, 17.483], [0.581, 8.125, 21.691], [7.598, 6.008, 19.255], [0.477, 8.308, 16.111], [5.757, 0.687, 17.875], [5.837, 5.283, 23.701], [0.582, 2.876, 21.696], [5.837, 6.88, 20.037], [4.211, 8.069, 19.527], [5.835, 1.467, 22.177], [9.335, 2.84, 23.649], [2.332, 8.092, 23.647], [5.834, 0.031, 23.704], [2.335, 0.033, 23.705], [4.084, 0.352, 21.885], [7.584, 2.875, 21.693], [6.511, 4.31, 19.196], [2.331, 5.533, 18.356], [7.646, 2.748, 19.594], [0.32, 3.242, 19.51], [3.84, 2.848, 19.573], [1.0, 7.205, 17.8], [5.71, 1.764, 19.829], [0.584, 9.38, 23.276], [7.585, 9.38, 23.274], [9.335, 0.03, 23.706], [3.695, 1.444, 17.859], [9.131, 9.146, 16.486], [2.964, 5.347, 16.055], [9.544, 0.521, 17.199], [9.392, 6.945, 20.007], [7.585, 0.35, 21.887], [1.892, 0.359, 18.391], [3.674, 3.283, 16.138], [9.333, 8.088, 23.644], [0.564, 8.091, 19.569], [0.006, 9.828, 18.83], [7.586, 4.133, 23.274], [9.707, 1.44, 15.517], [9.333, 5.282, 23.703], [0.46, 1.83, 18.087], [0.585, 4.132, 23.28], [7.74, 1.304, 18.017], [5.833, 2.843, 23.645], [5.233, 9.565, 18.841], [0.585, 0.349, 21.886], [0.586, 5.597, 21.887], [2.333, 2.842, 23.651], [9.336, 6.716, 22.174], [4.076, 8.127, 21.691], [9.391, 1.816, 20.147], [4.083, 5.601, 21.886], [6.21, 9.96, 16.257], [2.315, 1.601, 20.052], [9.766, 7.349, 13.229], [3.801, 7.055, 17.751], [8.707, 4.246, 14.851], [4.604, 3.517, 14.39], [0.767, 4.471, 17.734], [0.917, 0.885, 14.198], [2.42, 8.536, 13.27], [1.228, 10.27, 16.566], [9.05, 4.253, 19.348], [7.458, 8.326, 13.362], [5.158, 7.112, 15.433], [0.576, 9.128, 14.27], [7.175, 3.181, 15.611], [4.646, 10.292, 15.021], [5.39, 4.806, 12.301], [7.233, 7.951, 15.814], [0.399, 4.483, 15.556], [9.156, 4.154, 12.792]]}, "structure_after_r2SCAN": {"cell_angstrom": [10.5, 10.5, 29.0], "elements": "O O O O Si O O Si Si Si O O Si O O O O Si Si O O O O O Si Si O Si O O O O O Si Si Si O Si Si Si Si O O O O O O Si O O O O O O O O O O Si Si Si O O Si O O Si O O O Si O O O Hf O O Hf O O O Hf O O Hf O Hf Hf O O O O Hf Hf Hf O O O Hf Hf O O O O O O O Hf Hf Hf Hf O O Hf Hf O O O O Hf O O Hf Hf O Hf O Hf O O O Hf O O O O O O Hf O O O O O Hg O O O O Dy Dy O O O O O Hg Hg O Dy Dy Hg", "tags": "010010111110011101101110100110101000000001110010011010100001000001101110212112121222212221121112211222222211111112221111121121121212121222221211111111111111111111", "positions_angstrom": [[6.782, 2.084, 7.532], [1.157, 10.252, 11.858], [2.41, 1.189, 8.33], [6.141, 0.869, 5.292], [1.949, 5.025, 12.105], [6.708, 7.78, 6.561], [3.085, 6.253, 12.24], [10.459, 2.18, 10.942], [10.302, 5.069, 9.854], [6.514, 8.575, 12.001], [10.386, 2.189, 12.53], [4.824, 8.987, 5.413], [7.979, 6.825, 6.979], [3.065, 0.163, 13.752], [2.984, 3.731, 12.175], [1.226, 5.148, 10.63], [10.348, 5.186, 8.214], [2.861, 1.986, 9.693], [8.662, 7.663, 9.913], [9.706, 1.882, 7.935], [1.416, 2.337, 10.305], [5.167, 7.631, 12.104], [9.228, 6.189, 10.396], [5.014, 4.557, 7.729], [5.221, 0.943, 11.174], [10.426, 5.354, 6.599], [1.465, 5.712, 6.147], [3.636, 6.94, 15.967], [1.789, 9.118, 9.587], [2.702, 5.34, 8.425], [9.664, 3.652, 10.493], [10.083, 3.88, 6.042], [2.495, 7.931, 15.336], [9.359, 0.531, 8.769], [7.016, 2.098, 5.919], [4.957, 0.007, 6.021], [5.346, 5.989, 5.471], [6.513, 0.741, 8.389], [1.21, 9.049, 8.053], [5.143, 7.518, 6.081], [9.977, 2.309, 6.388], [7.249, 8.042, 10.628], [0.994, 7.69, 11.763], [0.864, 5.022, 13.263], [9.336, 6.486, 6.103], [7.905, 10.429, 8.408], [3.708, 0.915, 10.586], [2.366, 6.455, 7.298], [0.948, 1.643, 6.053], [5.815, 10.075, 11.861], [6.165, 1.195, 9.883], [7.331, 5.355, 7.168], [9.676, 8.796, 10.447], [8.602, 1.874, 5.579], [3.773, 3.355, 9.575], [1.222, 7.476, 7.843], [6.362, 3.542, 5.519], [3.753, 7.246, 6.944], [2.174, 0.802, 6.733], [4.626, 6.18, 11.696], [5.979, 4.816, 6.449], [10.334, 9.829, 8.328], [5.356, 10.391, 7.618], [4.13, 4.898, 9.046], [1.809, 9.721, 6.705], [5.281, 2.206, 12.197], [4.512, 3.545, 12.744], [3.577, 0.885, 5.913], [9.532, 1.022, 10.29], [4.699, 5.973, 10.074], [0.764, 9.053, 10.893], [8.545, 7.534, 8.299], [7.464, 5.719, 21.72], [3.777, 4.243, 17.899], [2.213, 6.838, 22.017], [2.226, 6.926, 19.874], [2.088, 4.259, 19.734], [9.215, 1.587, 22.018], [2.346, 9.363, 19.241], [7.462, 8.246, 21.528], [10.083, 6.743, 15.2], [3.963, 4.255, 23.117], [3.954, 2.998, 21.534], [5.713, 8.211, 23.48], [2.212, 1.59, 22.018], [5.52, 2.422, 16.37], [5.715, 6.837, 22.012], [3.962, 9.504, 23.115], [2.216, 5.404, 23.547], [1.877, 2.813, 15.3], [7.444, 6.792, 17.344], [0.46, 8.245, 21.531], [7.484, 6.131, 19.121], [0.386, 8.438, 16.029], [5.65, 0.809, 17.754], [5.716, 5.403, 23.54], [0.461, 2.996, 21.536], [5.717, 7.005, 19.871], [4.086, 8.178, 19.382], [5.714, 1.588, 22.017], [9.214, 2.96, 23.488], [2.21, 8.212, 23.486], [5.713, 0.152, 23.543], [2.214, 0.154, 23.544], [3.962, 0.473, 21.725], [7.462, 2.995, 21.533], [6.407, 4.43, 19.019], [2.214, 5.639, 18.22], [7.534, 2.877, 19.45], [0.208, 3.345, 19.371], [3.724, 2.97, 19.438], [0.883, 7.286, 17.664], [5.593, 1.88, 19.666], [0.463, 9.5, 23.115], [7.464, 9.5, 23.114], [9.214, 0.15, 23.545], [3.588, 1.579, 17.668], [9.032, 9.295, 16.297], [2.87, 5.436, 15.906], [9.404, 0.66, 17.076], [9.277, 7.067, 19.847], [7.464, 0.47, 21.726], [1.794, 0.475, 18.23], [3.59, 3.358, 16.058], [9.212, 8.209, 23.483], [0.454, 8.196, 19.422], [-0.096, 9.898, 18.59], [7.465, 4.254, 23.113], [9.613, 1.629, 15.418], [9.212, 5.403, 23.542], [0.352, 1.922, 17.946], [0.464, 4.252, 23.12], [7.628, 1.419, 17.874], [5.712, 2.963, 23.485], [5.068, 9.686, 18.676], [0.464, 0.469, 21.725], [0.465, 5.718, 21.726], [2.212, 2.962, 23.49], [9.215, 6.836, 22.013], [3.955, 8.248, 21.531], [9.276, 1.92, 19.976], [3.962, 5.721, 21.726], [6.163, 10.067, 16.149], [2.205, 1.71, 19.879], [9.722, 7.442, 13.163], [3.697, 7.138, 17.618], [8.586, 4.408, 14.7], [4.547, 3.584, 14.323], [0.66, 4.561, 17.598], [0.887, 0.961, 14.204], [2.407, 8.637, 13.226], [1.168, 10.414, 16.373], [8.949, 4.366, 19.212], [7.434, 8.36, 13.304], [5.059, 7.219, 15.299], [0.527, 9.206, 14.15], [7.093, 3.315, 15.498], [4.604, 10.392, 14.93], [5.379, 4.868, 12.261], [7.141, 8.074, 15.694], [0.323, 4.562, 15.437], [9.014, 4.019, 12.725]]}, "notes_on_the_results": {"known_limit": "Where our DFT code holds a lanthanide's 4f shell in the core, it uses pslibrary's PAW files with an added f projector. That projector was set by agreement with VASP, so a repeat in VASP isn't wholly independent. "}, "run_times": ["melt and quench of 2 cells with the learned potential PET-MAD, 64 runs (162 atoms): 2,277 to 5,205 s each on 4 vCPUs (AMD EPYC, Intel Xeon).", "r²SCAN relaxation in our DFT code, 122 runs (162 atoms): 187 to 1,549 s each on 16 vCPUs (AMD EPYC, Intel Xeon).", "HSE06 single point in our DFT code, 3 runs (162 atoms): 560 to 1,473 s each on 16 vCPUs (AMD EPYC, Intel Xeon)."]}